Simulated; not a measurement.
{"formula": "Cs3NbBr7", "space_group": "Cm", "property": "refractive index and optical absorption", "method": {"name": "r²SCAN+rVV10 by independent particles, moved to HSE06's gap, without excitons, local fields, phonons or spin–orbit coupling", "program": "dft", "known_error": "We have no test on magnets, and in our tests on 54 other crystals with direct gaps over 1.2 eV, it missed the refractive index measured below the gap by 3% on average."}, "notes": ["The onsets share the error of HSE06's gap. In our one test on a magnet of a 4d or 5d metal HSE06's gap was about 2 eV wider than the measured one, and in 44 magnetic insulators of 3d metals it missed by 0.7 eV on average.", "Coordinates of k are in the reciprocal axes of the conventional cell.", "The remaining notes are on the crystal's structure and ground state.", "Without a U, the gap in r²SCAN+rVV10 of a compound with moments on an open d shell can be several times too narrow.", "r²SCAN+rVV10 can choose the wrong magnetic order, or give one to a crystal that really has none."], "caution": "Some of these results are doubtful; see the notes after them.", "values": {"refractive_index_at_long_wavelengths": 1.86, "electronic_permittivity": 3.46, "refractive_index_at_589_nm": 1.88, "refractive_index_at_589_nm_by_polarisation": {"at 30° from a": 1.85, "along b": 1.86, "at 50° from c": 1.92}, "birefringence_at_long_wavelengths": 0.051, "birefringence_at_589_nm": 0.067, "abbe_number": null, "onset_of_direct_absorption_at_1_per_μm_eV": 1.62, "onset_above_band_gap_eV": 0.05, "onset_of_direct_absorption_at_10_per_μm_eV": 3.19, "direct_absorption_at_589_nm_per_μm": 0, "efficiency_of_an_ideal_solar_cell_0.5_μm_thick_by_direct_absorption_percent": 8.9}, "structure": {"cell": {"a": 9.487, "b": 10.41, "c": 9.261, "beta": 109.51}, "sites": [["Cs", "2a", 0, 0, 0], ["Cs", "4b", 0.0904, 0.2603, 0.5223], ["Nb", "2a", 0.4978, 0, 0.0424], ["Br", "2a", 0.38, 0, 0.2652], ["Br", "2a", 0.601, 0, 0.8163], ["Br", "2a", 0.8865, 0, 0.596], ["Br", "4b", 0.1847, 0.3262, 0.1855], ["Br", "4b", 0.3134, 0.1754, 0.9016]], "relaxed_in": "r²SCAN+rVV10", "starting_structure": "a calculated one from the Alexandria database"}, "ground_state": {"method": "r²SCAN+rVV10", "program": "dft", "energy_above_hull_meV_per_atom": 91, "magnetic_order": "ferromagnetic", "kind_of_order_is_decided_in_this_method": false}, "notes_on_the_results": {"notes": ["Every transition is moved up by 1.07 eV, which makes the least direct gap 1.62 eV, as in HSE06. The band gap in HSE06 is 1.57 eV, and without phonons nothing is absorbed between the two.", "The transition across r²SCAN+rVV10's least direct gap, at the zone-boundary point k = (0, 0, 0.5), is forbidden or nearly so: its Kane energy 2|p|²/m is under 0.01 eV. No transition at that point up to 3.0 eV higher has a mean Kane energy of 1 eV.", "Some polarisation reaches 1 per μm at 1.62 eV, but from 1.86 to 3.04 eV none does, and only at 3.10 eV do they all. The first polarisation lies at 8° from a and the last at 17° from c, 46° apart. In between, the strongest absorption falls back to 0.00 per μm, at 2.02 eV.", "Up to 9 eV, the mean ε₂, smoothed by 0.1 eV, has 5 peaks, of which the lowest in energy and the most prominent are 0.71 at 1.7 eV, 2.0 at 4.3 eV, 2.5 at 6.5 eV and 3.5 at 7.7 eV.", "The mean index rises by 0.1853 from 656 to 486 nm, for an Abbe number of 4.7, which doesn't count, since the crystal absorbs at or near those wavelengths.", "Sunlight (AM1.5G) offers 26.5 mA/cm² above the band gap of 1.57 eV, of which a film 500 nm thick on a mirror, with no reflection at its front, absorbs 7.8. With only the radiative loss of a perfect absorber with that gap, a film's efficiency would be 8.9%. That is as uncertain as the absorption near the edge.", "The shift exceeds the gap that it corrects, so the strength of the absorption near the edge is uncertain. Where that absorption is strong, the index is uncertain too, even at long wavelengths. In a magnet one shift for all transitions is crude, and those within an ion's own shell, which colour many such crystals, are missing.", "A weaker band lies below the main absorption, and the onset at 1 per μm may be either's.", "The remaining notes are on the crystal's structure and ground state.", "The magnetic order is undecided, since the lowest states are too close to rank with confidence."]}, "run_times": {"this_property": ["HSE06 single point with band energies (11 atoms, 18 k-points, bands at 4 k-points, spin-polarised): 82 s on 16 vCPUs (Intel Xeon).", "r²SCAN+rVV10 single point with independent-particle optics (11 atoms, 96 k-points, 123 bands, k·p interpolation between the k-points, spin-polarised): 1.9 min on 16 vCPUs (Intel Xeon).", "r²SCAN+rVV10 single point with independent-particle optics (11 atoms, 96 k-points, 1 k-point for the optics, 25 empty bands, spin-polarised): 90 s on 16 vCPUs (Intel Xeon).", "Together these used 76 vCPU-minutes."]}}